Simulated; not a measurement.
{"formula": "C20H40CuN6O8", "space_group": "P-1", "property": "orbital make-up of the electronic states", "method": {"name": "r²SCAN+rVV10, with Löwdin's projections of the states", "program": "our DFT code", "known_error": "In our tests on 61 crystals, our DFT code and VASP agreed within 0.05 eV on a centre and 1 point on a share nine times in ten, but another choice of orbitals often changes a share by 10 to 60% of itself, and typically moves a centre by 0.1 eV, or by 0.3 for an early metal's d and 0.7 for a metal's p."}, "notes": ["Our DFT code projects the states on free atoms' orbitals, made orthogonal by Löwdin's method, and our own script averages over energy, so counts and shares are approximate.", "A shell's centre is the mean energy of the middle 80% of its filled states, over all its element's atoms, and its marks are the means around their 10% and 90% points. Its count includes its share of the bonds, so a formally empty shell has one too.", "Energies are from the valence-band top, and states are counted down to −12 eV. A shell may have gaps between its marks, so its centre is a mean and needn't be a level. Weight in a distant band can pull a mark far out, and the centre too.", "The shares of the highest filled and the lowest empty state are means over any states that are degenerate with them. Those within 0.3 eV can differ, since a flatter band nearby can outweigh that state.", "The rest of the states lies in shells that aren't named, such as most elements' outer s, or in no orbital, as between the atoms. Most metals' empty p shells aren't projected on, so their neighbours' counts and shares take in part of that weight.", "The remaining notes are on the crystal's structure and ground state.", "r²SCAN binds monovalent Cu in oxides too weakly against divalent Cu and the metal, by about 0.1 eV for each Cu atom in our test against measurement. So it makes Cu₂O unstable against CuO and Cu, though the real one is stable.", "Without a U, the gap in r²SCAN+rVV10 of a compound with moments on an open d shell can be several times too narrow.", "r²SCAN+rVV10 can choose the wrong magnetic order, or give one to a crystal that really has none."], "caution": "Some of these results are doubtful; see the notes after them.", "structure": {"cell": {"a": 6.025, "b": 8.441, "c": 13.17, "alpha": 73.23, "beta": 83.9, "gamma": 70.43}, "sites": [["N", "2i", 0.0393, 0.2339, 0.9839], ["N", "2i", 0.3339, 0.8596, 0.0503], ["N", "2i", 0.4836, 0.3056, 0.6253], ["H", "2i", -0.0552, 0.8569, 0.4345], ["H", "2i", 0.0684, 0.9147, 0.8006], ["H", "2i", 0.0982, 0.5383, 0.7651], ["H", "2i", 0.129, 0.2286, 0.047], ["H", "2i", 0.1259, 0.2718, 0.9143], ["H", "2i", 0.1181, 0.8016, 0.6124], ["H", "2i", 0.1936, 0.503, 0.0526], ["H", "2i", 0.2019, 0.3878, 0.5258], ["H", "2i", 0.2719, 0.3803, 0.7234], ["H", "2i", 0.2094, 0.7846, 0.2879], ["H", "2i", 0.2817, 0.9725, 0.815], ["H", "2i", 0.2741, 0.6534, 0.942], ["H", "2i", 0.2569, 0.6627, 0.1721], ["H", "2i", 0.2387, 0.4164, 0.3348], ["H", "2i", 0.2876, 0.0977, 0.401], ["H", "2i", 0.3808, 0.9073, 0.1047], ["H", "2i", 0.4457, 0.8694, 0.9866], ["H", "2i", 0.4296, 0.9525, 0.6587], ["H", "2i", 0.5222, 0.5873, 0.103], ["H", "2i", 0.4789, 0.6332, 0.7252], ["Cu", "1a", 0, 0, 0], ["C", "2i", 0.1331, 0.8026, 0.4475], ["C", "2i", 0.1982, 0.6373, 0.0221], ["C", "2i", 0.2293, 0.7739, 0.5449], ["C", "2i", 0.2833, 0.1647, 0.2316], ["C", "2i", 0.2826, 0.7616, 0.3645], ["C", "2i", 0.3413, 0.6761, 0.0941], ["C", "2i", 0.3926, 0.3315, 0.5315], ["C", "2i", 0.3953, 0.1448, 0.3346], ["C", "2i", 0.414, 0.3188, 0.3414], ["C", "2i", 0.4732, 0.7063, 0.5565], ["O", "2i", 0.0639, 0.2385, 0.2216], ["O", "2i", 0.1089, 0.011, 0.812], ["O", "2i", 0.1518, 0.4121, 0.7775], ["O", "2i", 0.4162, 0.1079, 0.1599]], "relaxed_in": "r²SCAN+rVV10", "starting_structure": "a measured one from the Crystallography Open Database"}, "values": {"filled_shells": {"N 2p": {"electrons_per_atom": 3.8, "centre_eV": -5.66, "lower_mark_eV": -9.3, "upper_mark_eV": -2.1}, "H 1s": {"electrons_per_atom": 0.6, "centre_eV": -6.62, "lower_mark_eV": -10.1, "upper_mark_eV": -3.7}, "Cu 3d": {"electrons_per_atom": 9.3, "centre_eV": -2.1, "lower_mark_eV": -4.3, "upper_mark_eV": -0.5}, "C 2p": {"electrons_per_atom": 2.7, "centre_eV": -5.89, "lower_mark_eV": -9.6, "upper_mark_eV": -2.5}, "O 2p": {"electrons_per_atom": 4.9, "centre_eV": -4.2, "lower_mark_eV": -8.3, "upper_mark_eV": -1.7}}, "shares_within_0.3_eV_of_the_valence_band_top_percent": {"Cu 3d": 50, "N 2p": 29, "O 2p": 11, "H 1s": 2, "C 2p": 1, "the rest": 7}, "shares_within_0.3_eV_of_the_conduction_band_bottom_percent": {"Cu 3d": 57, "N 2p": 31, "H 1s": 2, "C 2p": 1, "the rest": 8}, "shares_of_the_highest_filled_state_percent": {"N 2p": 53, "Cu 3d": 33, "H 1s": 3, "C 2p": 2, "the rest": 8}, "shares_of_the_lowest_empty_state_percent": {"Cu 3d": 58, "N 2p": 30, "H 1s": 2, "C 2p": 1, "the rest": 8}, "other_spins_edge_below_the_valence_band_top_eV": 0.23, "other_spins_edge_above_the_conduction_band_bottom_eV": 0.8, "top_and_bottom_have_opposite_spins": true}, "ground_state": {"method": "r²SCAN+rVV10", "program": "our DFT code", "energy_above_hull_meV_per_atom": 113, "magnetic_order": "ferromagnetic", "kind_of_order_is_decided_in_this_method": false}, "notes_on_the_results": {"notes": ["What a shell has below the lowest energy that is counted, as in the 2s bands of N, O and F, is left out, so its count can be short. That limit may run through a band here, so the marks and centres of H 1s may depend on it.", "The remaining notes are on the crystal's structure and ground state.", "Its volume ends 8% smaller than in the measured structure from which it began. The calculation leaves out thermal and zero-point expansion.", "The magnetic order is undecided, since the lowest states are too close to rank with confidence.", "The gap depends on the order: in r²SCAN+rVV10 and on the same k-points, another state, with opposed spins and no net moment, has a gap that is 0.09 eV wider."]}, "run_times": {"this_property": ["Our DFT code, r²SCAN+rVV10 single point with density of states (75 atoms, 60 k-points, 400-point k-mesh for the density of states, spin-polarised): 6.3 min on 16 vCPUs (AMD EPYC)."]}}